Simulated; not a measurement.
{"formula": "Rb2KUF6", "space_group": "P2_1/c", "property": "orbital make-up of the electronic states", "method": {"name": "r²SCAN+U (U = 1 eV on uranium), with Löwdin's projections of the states", "program": "dft", "known_error": "We haven't tested it with a U on an f shell, and without a U another choice of orbitals often changes a share by 10 to 60% of itself, and typically moves a centre by 0.1 eV, or by 0.3 for an early metal's d and 0.7 for a metal's p."}, "notes": ["The DFT code projects the states on free atoms' orbitals, made orthogonal by Löwdin's method, and our own script averages over energy, so counts and shares are approximate.", "A shell's centre is the mean energy of the middle 80% of its filled states, over all its element's atoms, and its marks are the means around their 10% and 90% points. Its count includes its share of the bonds, so a formally empty shell has one too.", "What a shell has below the lowest energy that is counted, as in the 2s bands of N, O and F, is left out, so its count can be short.", "Energies are from the valence-band top, and states are counted down to −12 eV, or −17 for Rb 4p and K 3p. A shell may have gaps between its marks, so its centre is a mean and needn't be a level. Weight in a distant band can pull a mark far out, and the centre too.", "The U lowers the filled states of the shell that it acts on and raises the empty ones, so these figures depend on its size.", "In reality the 5f states of U are much changed by spin–orbit coupling and by correlation, which are left out, so their figures are only a rough guide.", "The shares of the highest filled and the lowest empty state are means over any states that are degenerate with them. Those within 0.3 eV can differ, since a flatter band nearby can outweigh that state.", "The d shell of U is wide enough to take in part of the neighbours' states, so its weight in the filled states can be too high.", "These states are calculated without spin–orbit coupling, which would split Rb 4p.", "The remaining notes are on the crystal's structure and ground state.", "The ground state's moments on uranium are the spins alone, without the orbital moments that spin–orbit coupling brings. The real moments on uranium, and their order, may be quite different, or they may vanish.", "In our tests on UO₂, CeO₂ and CeF₃, the gap in r²SCAN+U was about 1 to 3 eV too narrow (against the measured gaps in Chen and Kaltsoyannis, J. Phys. Chem. C 126, 11426, 2022; Lukens et al., Chemical Science, 2023; and Itoh et al., Journal of Luminescence, 2009).", "With spin–orbit coupling a gap in r²SCAN+U is usually too narrow, so it needn't be nearer the real one than the gap without.", "r²SCAN+U can choose the wrong magnetic order, or give one to a crystal that really has none."], "caution": "Some of these results are doubtful; see the notes after them.", "values": {"filled_shells": {"Rb 4p": {"electrons_per_atom": 6.0, "centre_eV": -12.85, "lower_mark_eV": -12.9, "upper_mark_eV": -12.8}, "K 3p": {"electrons_per_atom": 6.0, "centre_eV": -15.0, "lower_mark_eV": -15.0, "upper_mark_eV": -15.0}, "U 6d": {"electrons_per_atom": 0.9, "centre_eV": -7.04, "lower_mark_eV": -7.3, "upper_mark_eV": -6.8}, "U 5f": {"electrons_per_atom": 3.3, "centre_eV": -0.1, "lower_mark_eV": -3.6, "upper_mark_eV": 0.0}, "F 2p": {"electrons_per_atom": 5.6, "centre_eV": -6.54, "lower_mark_eV": -7.2, "upper_mark_eV": -6.1}}, "shares_within_0.3_eV_of_the_valence_band_top_percent": {"U 5f": 97, "F 2p": 3}, "shares_within_0.3_eV_of_the_conduction_band_bottom_percent": {"F 2p": 1, "U 6d": 1, "the rest": 99}, "shares_of_the_highest_filled_state_percent": {"U 5f": 96, "F 2p": 3}, "shares_of_the_lowest_empty_state_percent": {"U 6d": 1, "the rest": 99}, "other_spins_edge_below_the_valence_band_top_eV": 5.93, "other_spins_edge_above_the_conduction_band_bottom_eV": 0.11, "top_and_bottom_have_opposite_spins": false}, "structure": {"cell": {"a": 6.609, "b": 6.832, "c": 11.34, "beta": 124.38}, "sites": [["Rb", "4e", 0.2263, 0.0528, 0.7454], ["K", "2a", 0, 0, 0], ["U", "2d", 0.5, 0, 0.5], ["F", "4e", 0.1681, 0.1896, 0.4499], ["F", "4e", 0.2463, 0.7264, 0.4328], ["F", "4e", 0.3769, 0.0513, 0.2656]], "relaxed_in": "r²SCAN+U (U = 1 eV on uranium)", "starting_structure": "a calculated one from the Alexandria database"}, "ground_state": {"method": "r²SCAN+U", "program": "dft", "energy_above_hull_meV_per_atom": 37, "magnetic_order": "ferromagnetic", "kind_of_order_is_decided_in_this_method": false}, "notes_on_the_results": {"notes": ["The highest energy at which Rb 4p holds most of the states is −12.73 eV, and the next band begins 5.25 eV above that. The highest energy at which K 3p holds most of the states is −14.93 eV, and the next band begins 1.95 eV above that.", "The rest of the states lies in shells that aren't named, such as most elements' outer s, or in no orbital, as between the atoms. At the conduction-band bottom it is so large that the named shells are a poor description. Most metals' empty p shells aren't projected on, so their neighbours' counts and shares take in part of that weight.", "The remaining notes are on the crystal's structure and ground state.", "The magnetic order is undecided, since the lowest states are too close to rank with confidence.", "The gap depends on the order: in r²SCAN+U and on the same k-points, another state, with opposed spins and no net moment, has a gap that is 0.06 eV wider.", "The electrons with a U may settle in several states, and this is the lowest that a search found in this cell."]}, "run_times": {"this_property": ["r²SCAN+U single point with density of states (20 atoms, 75 k-points, 432-point k-mesh for the density of states, spin-polarised): 4.4 min on 16 vCPUs (Intel Xeon)."]}}